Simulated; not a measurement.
{"formula": "SrCu2AlSi", "space_group": "Imm2", "property": "plasma frequency and Fermi velocity", "method": {"name": "r²SCAN", "program": "The DFT code and BoltzTraP2 26.3.1", "known_error": "In our tests on 28 metals, its plasma frequencies missed the measured ones by 13% in the median and were mostly too high, most of all in the magnets Fe and FeSn, at 1.7 and 2.6 times the measured."}, "notes": ["BoltzTraP2 interpolated the bands from 363 irreducible k-points. The sums over the Fermi surface are at 300 K, without spin–orbit coupling. The plasma frequency is Drude's, unscreened. All electrons are taken to have one mean free path λ, which isn't calculated. Correlations that make electrons heavier are left out."], "values": {"plasma_frequency_eV": 5.04, "rms_fermi_velocity_1e5_m_per_s": 6.94, "resistivity_times_mean_free_path_1e-16_ohm_m2": 14.4, "lowest_plasma_frequency_eV": 4.38, "highest_plasma_frequency_eV": 5.8, "resistivity_times_mean_free_path_along_best_axis_1e-16_ohm_m2": 12.9, "resistivity_times_mean_free_path_along_worst_axis_1e-16_ohm_m2": 15.2}, "structure": {"cell": {"a": 4.137, "b": 4.159, "c": 10.589}, "sites": [["Sr", "2a", 0, 0, 0], ["Cu", "2a", 0, 0, 0.3871], ["Cu", "2b", 0, 0.5, 0.7388], ["Al", "2b", 0, 0.5, 0.255], ["Si", "2a", 0, 0, 0.6178]], "relaxed_in": "r²SCAN", "starting_structure": "a calculated one from the Alexandria database"}, "ground_state": {"method": "r²SCAN", "program": "dft", "energy_above_hull_meV_per_atom": 112, "magnetic_order": "none"}, "notes_on_the_results": {"notes": ["The plasma frequency is 5.80 eV along c, 4.85 along b and 4.38 along a, with a root mean square of 5.04. On their own k-mesh, these sums have 0.37 states per eV and atom at the Fermi level.", "The resistivity times λ is 12.9 × 10⁻¹⁶ Ω m² along c, 15.2 along a and 15.2 along b, with a harmonic mean of 14.4."]}, "run_times": {"this_property": ["r²SCAN single point with band energies, 3 runs (5 atoms, 480 k-points): from 27 s (bands at 152 k-points) to 33 s (bands at 320 k-points) on 4 vCPUs (Intel Xeon), summing to 91 s.", "BoltzTraP2, band interpolation and Boltzmann transport, 2 runs (5 atoms): 9 s (3 bands, 152 irreducible k-points) and 11 s (4 bands, 363 irreducible k-points) on 4 vCPUs (AMD EPYC).", "Together these used 7.4 vCPU-minutes."]}}